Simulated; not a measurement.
{"formula": "K3SrMg2Cl9", "space_group": "P-3m1", "property": "band gap", "method": {"name": "HSE06, without phonons or spin–orbit coupling, but for the values that name the coupling", "program": "dft"}, "structure": {"cell": {"a": 7.156, "c": 9.301}, "sites": [["K", "1a", 0, 0, 0], ["K", "2d", "1/3", "2/3", 0.2773], ["Sr", "1b", 0, 0, 0.5], ["Mg", "2d", "1/3", "2/3", 0.8435], ["Cl", "3e", 0.5, 0, 0], ["Cl", "6i", 0.1715, 0.8285, 0.695]], "relaxed_in": "r²SCAN+rVV10", "starting_structure": "a calculated one from the Alexandria database"}, "values": {"band_gap_eV": 6.11, "gap_type": "indirect", "valence_top_at": "A", "conduction_bottom_at": "Γ", "least_direct_gap_eV": 6.19, "least_direct_gap_at": "Γ", "band_gap_with_spin_orbit_eV": 6.09}, "ground_state": {"method": "r²SCAN+rVV10", "program": "dft", "energy_above_hull_meV_per_atom": 66, "band_gap_eV": 5.41, "magnetic_order": "none"}, "notes_on_the_results": {"notes": ["The gap with spin–orbit coupling is HSE06's, less the 0.02 eV that the coupling takes from the gap in r²SCAN on this structure."], "on_the_method": {"known_error": "In our tests on 19 halides to which it gave over 6 eV, HSE06 was 2 eV narrower than the measured gap on average."}}, "run_times": {"this_property": ["HSE06 single point with band energies (15 atoms, 18 k-points, bands at 2 k-points): 22 s on 16 vCPUs (Intel Xeon).", "r²SCAN single point, 2 runs (15 atoms): 9 s (36 k-points) and 23 s (108 k-points) on 4 vCPUs (Intel Xeon).", "r²SCAN single point with band energies, 2 runs (15 atoms, 36 k-points): 13 s (bands at 6 k-points) and 21 s (bands at 24 k-points) on 4 vCPUs (Intel Xeon).", "r²SCAN+SOC single point with band energies (15 atoms, 36 k-points, with a search for the band edges over many further k-points): 20 s on 16 vCPUs (Intel Xeon).", "Together these used 16 vCPU-minutes.", "Of these, the runs added for a study of the band edges with spin–orbit coupling (methods run: r²SCAN, r²SCAN+SOC) used 9.7 vCPU-minutes.", "A calculation may also rest on runs that weren't added for it."]}}